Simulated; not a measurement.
{"formula": "Li2MgMnF6", "space_group": "R3", "property": "refractive index and optical absorption", "method": {"name": "r²SCAN+U by independent particles, moved to HSE06's gap, without excitons, local fields, phonons or spin–orbit coupling", "program": "dft", "known_error": "We have no test on magnets, and in our tests on 54 other crystals with direct gaps over 1.2 eV, it missed the refractive index measured below the gap by 3% on average."}, "notes": ["In a magnet one shift for all transitions is crude, and those within an ion's own shell, which colour many such crystals, are missing.", "The onsets share the error of HSE06's gap. We have no test on such salts of divalent manganese, and in our tests on ten ionic halides without moments, to which it gave 4 to 6 eV, HSE06 was 1.1 to 2.6 eV narrower than the measured band gap.", "The remaining notes are on the crystal's structure and ground state.", "In our tests on five chlorides and bromides, the gap in r²SCAN with a U was up to 1.5 eV too narrow. We have tested no fluoride, whose gap may be several eV too narrow.", "r²SCAN+U can choose the wrong magnetic order, or give one to a crystal that really has none."], "caution": "The crystal's structure or ground state is in some doubt; see the notes after the results.", "structure": {"cell": {"a": 5.105, "c": 13.91}, "sites": [["Li", "3a", 0, 0, 0], ["Li", "3a", 0, 0, 0.4947], ["Mg", "3a", 0, 0, 0.703], ["Mn", "3a", 0, 0, 0.2083], ["F", "9b", 0.0155, 0.307, 0.6093], ["F", "9b", 0.0187, 0.6717, 0.7716]], "relaxed_in": "r²SCAN+U (U = 1.7 eV on Mn)", "starting_structure": "a calculated one from the Alexandria database"}, "values": {"refractive_index_at_long_wavelengths": 1.42, "electronic_permittivity": 2.02, "refractive_index_at_589_nm": 1.43, "birefringence_at_long_wavelengths": 0.004, "birefringence_at_589_nm": 0.004, "abbe_number": 100, "onset_of_direct_absorption_at_1_per_μm_eV": 7.4, "onset_above_band_gap_eV": 1.44, "onset_of_direct_absorption_at_10_per_μm_eV": 9.57, "direct_absorption_at_589_nm_per_μm": 0, "efficiency_of_an_ideal_solar_cell_0.5_μm_thick_by_direct_absorption_percent": 0.0}, "ground_state": {"method": "r²SCAN+U", "program": "dft", "energy_above_hull_meV_per_atom": 19, "magnetic_order": "ferromagnetic", "kind_of_order_is_decided_in_this_method": false}, "notes_on_the_results": {"notes": ["Every transition is moved up by 1.20 eV, which makes the least direct gap 5.99 eV, as in HSE06. The band gap in HSE06 is 5.96 eV, and without phonons nothing is absorbed between the two.", "The transition across r²SCAN+U's least direct gap, at Γ, is weak: its Kane energy 2|p|²/m is 0.02 eV, as a mean over polarisations (0.03 across c and 0.00 along c). That is summed over the 2 transitions within about 0.03 eV of the lowest. The first transition at that point whose mean Kane energy is 1 eV or more lies 3.00 eV higher.", "Direct absorption that is under 1 per μm, but can still matter in a thick piece, begins at the least direct gap of 5.99 eV.", "Some polarisation reaches 1 per μm at 7.34 eV, and at 7.54 eV all of them do, a spread of 0.20 eV. By axis, it is first reached at 7.34 eV across c and 7.54 eV along c.", "Up to 13 eV, the mean ε₂, smoothed by 0.1 eV, has a peak of 1.6 at 11.1 eV.", "The remaining notes are on the crystal's structure and ground state.", "The magnetic order is undecided, since the lowest states are too close to rank with confidence.", "The gap depends on the order: in r²SCAN+U and on the same k-points, another state, with opposed spins and no net moment, has a gap that is 0.31 eV wider."]}, "run_times": {"this_property": ["HSE06 single point with band energies (10 atoms, 4×4×4 k-mesh, bands at 2 k-points, spin-polarised): 65 s on 16 vCPUs (Intel Xeon).", "r²SCAN+U single point with independent-particle optics (10 atoms, 8×8×8 k-mesh, 70 bands, k·p interpolation between the k-points, spin-polarised): 45 s on 16 vCPUs (Intel Xeon).", "r²SCAN+U single point with independent-particle optics (10 atoms, 8×8×8 k-mesh, 1 k-point for the optics, 23 empty bands, spin-polarised): 35 s on 16 vCPUs (Intel Xeon).", "Together these used 39 vCPU-minutes."]}}